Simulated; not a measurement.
{"material": "amorphous Si₀.₈Mg₀.₂O₁.₈ on InGaP₂", "family": "amorphous insulators on silicon, germanium and other cubic channels", "design": {"channel": "InGaP2", "host": "Si", "guest": "Mg", "share": 0.2, "nitrogen": 0}, "what": "band alignment of amorphous Si₀.₈Mg₀.₂O₁.₈ and InGaP₂(001), as the mean of 10 stacks", "method": "A stack is periodic, with two abrupt interfaces on InGaP₂(001), and has no native oxide, interlayer, hydrogen or fixed charge. Both of the channel's faces end in Ga and In. The insulator has just enough extra anions to take the electrons of the faces' cut bonds. The channel is an unstrained, ordered cell of eight atoms, and not a random alloy. The insulator was melted and quenched between the faces by the learned potential PET-MAD, with every mass set to 25 u, under restraints that keep the channel whole, its back bonds free of anions, the anions apart and the film unpolarised. Then r²SCAN relaxed it for up to about eight steps at one k-point, with the channel's inner planes held, and lined up the two sides by the potentials at their atoms. The insulator's edges are medians over 6 cells of the glass alone, which PET-MAD quenched and r²SCAN relaxed. They are from PBE0 with 1/ε∞ of exact exchange, in one snapshot of PET-MAD's zero-point and 300 K vibrations. The channel's edges are HSE06's at r²SCAN's lattice, with the valence edge raised as spin–orbit coupling raises r²SCAN's. The code is our DFT code, but for the channel's lattice and spin–orbit shift and the glass's ε∞, which are VASP's. The optical permittivity is from r²SCAN in VASP.", "check_against_measurements": {"summary": "This method failed its check, against internal photoemission from one group on 12 channels and photoemission from seven groups on silicon. Between channels, a change in the insulator's conduction edge over the channel's valence edge was 0.68 eV off (root mean square), where 0.5 was allowed and predicting no change gives 0.70. A change of insulator was 0.69 eV off for electrons, against 0.64, and 0.87 for holes, against 0.92. Without silica, both were about twice as far off as predicting no change. Against internal photoemission, the conduction edges of insulators other than silica lay 0.5 eV too low on silicon, on average, and 0.5 eV too high on germanium. Barriers for holes were 0.7 eV too high on average, and Al₂O₃'s and HfO₂'s on silicon 0.9 to 2.3 eV too high. Nine of the alloy channels weren't compared, SiGe among them. The channel's gap, which the barrier for electrons subtracts, is unchecked, as are the density, the permittivity and the bonds.", "properties": {}}, "caveats": ["The potential feels no long-range field, and it sets where the ions near the interface end up, and so the interface's dipole. Melting eight pairs again in r²SCAN moved their mean barriers by up to 0.7 eV, and the standard errors leave that out.", "A stack has a gap if r²SCAN gives it over 0.3 eV at its one k-point. The others are averaged in, and the mean is unsound if they are the majority.", "By our own rule, a cell is partly crystallised if its cations' strongest Bragg peak is over half a perfect crystal's. Glassy ones have 0.15 to 0.4 of it, and some lie between.", "The hybrid's gaps of these glasses can miss those of real films by about 2 eV either way. Silica's is 9.9 eV against a measured 8.9 (Afanas'ev and Stesmans, 2000)."], "percent_of_stacks_with_a_gap": 100.0, "channel_gap_ev": 1.741, "values": {"electron_barrier_ev": 3.381, "hole_barrier_ev": 3.585, "insulator_gap_ev": 8.707, "density_g_cm3": 2.245, "optical_permittivity": 2.16}, "standard_errors_of_sampling": {"electron_barrier_ev": 0.15, "hole_barrier_ev": 0.142, "insulator_gap_ev": 0.058, "density_g_cm3": 0.041, "optical_permittivity": 0.025}, "standard_deviation_between_stacks_ev": 0.369, "with_the_glass_edges_from": {"r2scan": {"electron_barrier_ev": 2.272, "hole_barrier_ev": 0.975}, "hse06": {"electron_barrier_ev": 2.515, "hole_barrier_ev": 1.839}, "dielectric_dependent_pbe0_at_rest": {"electron_barrier_ev": 3.514, "hole_barrier_ev": 3.7}}, "partly_crystallised_but_counted_with_the_rest": {"stacks": "0 of 10", "cells_of_the_glass": "0 of 6"}, "definitions": "The barrier for holes is the channel's valence edge less the insulator's, and that for electrons is the insulator's conduction edge less the channel's. By our own rule, the glass's valence edge passes over one filled level for every 20 anions, which in oxides usually puts it 0.2 to 0.7 eV under the highest, and with nitrogen can put it further. Its conduction edge passes over up to as many empty levels that are spread over fewer than ten atoms.", "run_times": ["r²SCAN and HSE06 on the channel's crystal in our DFT code (8 atoms): 85 s on 16 vCPUs (Intel Xeon).", "melt, quench and vibrations of the glass with PET-MAD, 6 runs (112 atoms): 4,597 to 8,632 s each on 4 vCPUs (AMD EPYC).", "r²SCAN relaxation of the glass in our DFT code, 6 runs (112 atoms): 106 to 1,488 s each on 16 vCPUs (AMD EPYC, Intel Xeon).", "levels of the glass in our DFT code, once with HSE06 and twice with dielectric-dependent PBE0, 6 runs (112 atoms): 199 to 477 s each on 16 vCPUs (AMD EPYC, Intel Xeon).", "melt and quench of the insulator on the channel with PET-MAD, 10 runs (254 atoms): 724 to 1,937 s each on 16 vCPUs (AMD EPYC, Intel Xeon).", "r²SCAN relaxation of the stack in our DFT code, 10 runs (254 atoms): 180 to 504 s each on 16 vCPUs (AMD EPYC)."]}